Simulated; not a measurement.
{"formula": "Cu2HgSnTe4", "space_group": "I-42m", "property": "point defect", "of": {"defect": "Mg on Cu's site"}, "method": {"name": "r²SCAN+rVV10 supercell at one k-point, searched from several starting structures in PBEsol, corrected for its size, and set against HSE06's band edges", "program": "VASP 6.6.1, with our DFT code for the band edges and the permittivity, and pydefect 0.10.1 for the correction", "known_error": "Twenty donors' levels were 0.15 eV from measured ones on average, but the seven deeper than 0.1 eV were 0.4 off and the worst 1.4; formation energies were 0.5 eV off for Schottky and Frenkel pairs, nearly all in halides, and a like calculation of neutral oxygen vacancies was 0.8 eV off; those tests had no host whose gap r²SCAN closes."}, "notes": ["The remaining notes are on the crystal's structure and ground state.", "r²SCAN+rVV10 puts Cu's and Ag's filled d levels too high, so such a compound's gap is typically 0.6 to 1.1 eV too narrow, and can close."], "caution": "Some of these results are doubtful; see the notes after them.", "values": {"host_band_gap_eV": 0.39, "stable_charges": [1, 0], "further_charges_may_be_stable": true, "transition_levels": [{"charges": "+1/0", "above_valence_band_eV": 0.38, "below_conduction_band_eV": 0.01, "kind": "shallow donor"}], "formation_energy_with_fermi_level_at_valence_band_top_eV": {"+1": 0.2, "0": 0.58}, "formation_energy_with_fermi_level_in_mid_gap_eV": 0.4, "growth_for_these_energies": {"favours_the_defect": "most", "chemical_potentials_from_elements_at_0_K_eV": {"Mg": -1.97, "Cu": -0.13}, "in_equilibrium_with": ["solid HgTe from the Materials Project", "solid SnTe from the Materials Project", "solid MgTe from the Materials Project"]}}, "structure": {"cell": {"a": 6.22, "c": 12.295}, "sites": [["Cu", "4d", 0, 0.5, 0.25], ["Hg", "2a", 0, 0, 0], ["Sn", "2b", 0, 0, 0.5], ["Te", "8i", 0.2476, 0.2476, 0.3574]], "relaxed_in": "r²SCAN+rVV10", "starting_structure": "a calculated one from the Materials Project"}, "ground_state": {"method": "r²SCAN+rVV10", "program": "our DFT code", "energy_above_hull_meV_per_atom": 2, "magnetic_order": "none"}, "notes_on_the_results": {"notes": ["Charges from +1 to −1 were calculated, in a supercell of 48 atoms whose images lie 11.6 Å apart. There, at one mean-value k-point, away from Γ, VASP relaxed seven defect structures with PBEsol, and then, with r²SCAN+rVV10, the best at each charge that the defect held. A relaxation stops, often at its first step in the second functional, once it is predicted to gain under 4 meV more in the first or 8 meV in the second, and that gain is counted. One that runs out of steps may have up to 50 meV left. The size correction (after Kumagai and Oba) uses a static permittivity of 13.0 to 14.7 by axis, from our DFT code's perturbation theory with r²SCAN. That functional gives this crystal next to no gap, so the permittivity is a rough one, from a coarse k-mesh that avoids the points of high symmetry, and with the response to a field in HSE06.", "Aligned by the mean electrostatic potential, HSE06's valence-band top lies 0.36 eV below r²SCAN+rVV10's, and its conduction-band bottom 0.12 eV above r²SCAN+rVV10's, whose bands overlap by 0.10 eV with the supercell's settings. Since its bands meet or nearly do, r²SCAN+rVV10's edges needn't be the same states as HSE06's, so whatever rests on them is rough. Spin–orbit coupling is left out, and may narrow that gap by up to a few tenths of an eV. Unless it is said below, a deep level stays put while those edges move, so its depth changes by that edge's shift.", "The level (+1/0) is shallow: no deeper state of its electron was found by a search that began in PBEsol, and a hydrogen-like model with a calculated band mass of 0.15 free-electron masses binds it by under 0.01 eV.", "At a charge of +1, it has 4 Te at 2.76 Å, where Cu had 4 Te at 2.57 Å.", "These energies put the crystal 2 meV per atom above its competing phases of other formulas, which is within the functional's error, so it is taken as level with them, which narrows the chemical potentials' range or fixes them.", "At a charge of −1 the extra electrons spread widely from each of the search's usual starting structures that settled in PBEsol, whose conduction band lies too low. So three distorted starting structures were relaxed again at a k-point where that band lies 0.13 eV higher. The lowest structure that kept those electrons localised gave no such state back at the usual k-point, with its atoms held. A DX centre isn't ruled out.", "With so narrow a gap in r²SCAN the bands are far from parabolic, so the band mass is rough, and so is a shallow level's depth. Only the nearest neighbours are listed, so longer bonds may be left out."]}, "run_times": {"this_property": ["Our DFT code, r²SCAN single point, 2 runs (8 atoms): 10 s (36 k-points) and 32 s (392 k-points) on 4 vCPUs (Intel Xeon).", "Our DFT code, r²SCAN single point with band energies, 2 runs (8 atoms, 200 k-points): 13 s (bands at 100 k-points) and 20 s (bands at 301 k-points) on 16 vCPUs (AMD EPYC).", "Our DFT code, r²SCAN single point with band energies, 2 runs (8 atoms): 13 s (75 k-points, bands at 4 k-points) and 23 s (200 k-points, bands at 7 k-points) on 4 vCPUs (Intel Xeon).", "Our DFT code, HSE06 single point with band energies, 2 runs (8 atoms, 75 k-points): 35 s (bands at 1 k-point) and 80 s (bands at 3 k-points) on 16 vCPUs (AMD EPYC).", "Our DFT code, HSE06 single point (8 atoms, 75 k-points): 46 s on 16 vCPUs (AMD EPYC).", "Our DFT code, r²SCAN DFPT permittivity and Born charges with their ground state, stopped by an error (8 atoms, 32 k-points): 15 s on 16 vCPUs (AMD EPYC).", "Our DFT code, HSE06 DFPT permittivity and Born charges with their ground state (8 atoms, 32 k-points): 32 min on 16 vCPUs (AMD EPYC).", "Our DFT code, r²SCAN DFPT Γ-point phonons with their ground state (8 atoms, 32 k-points): 43 min on 4 vCPUs (Intel Xeon).", "pydefect, finite-size charge corrections, 7 runs: 2 to 3 s each on 4 vCPUs (AMD EPYC), summing to 18 s.", "Its runs, timed or not, include those on the perfect crystal, and any on an element, but not those behind its hull of competing phases."]}}